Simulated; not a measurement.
{"formula": "Pb2MgReO6", "space_group": "Fm-3m", "property": "a calculation that gave no result", "of": {"calculation": "magnetocrystalline anisotropy", "settings": {"functional": "r2SCAN", "self-consistent": false}}, "method": {"name": "magnetocrystalline anisotropy, for the crystal as relaxed in r²SCAN", "program": "dft"}, "notes": ["The remaining notes are on the crystal's structure and ground state.", "Without a U, r²SCAN can turn an insulating oxide or halide with moments into a metal.", "The magnetic orders were compared without spin–orbit coupling, which is strong on Re, and can change which is lowest.", "r²SCAN can give a metal moments that are too large, or that the real one lacks, and can choose the wrong order."], "caution": "The crystal's structure or ground state is in some doubt; see the notes after the results.", "structure": {"cell": {"a": 7.947}, "sites": [["Pb", "8c", 0.25, 0.25, 0.25], ["Mg", "4a", 0, 0, 0], ["Re", "4b", 0.5, 0.5, 0.5], ["O", "24e", 0.2596, 0, 0]], "relaxed_in": "r²SCAN", "starting_structure": "a calculated one from the Materials Cloud three-dimensional crystals database, as copied in the data set Massive Atomic Diversity"}, "ground_state": {"method": "r²SCAN", "program": "dft", "energy_above_hull_meV_per_atom": 18, "magnetic_order": "ferromagnetic"}, "notes_on_the_results": {"notes": ["No orbital moments are given, since the spins' response to spin–orbit coupling could not be solved. By its cubic symmetry the crystal has no anisotropy of second order.", "The remaining notes are on the crystal's structure and ground state.", "The Re ions lie on a symmetry axis and, by a rough count from the net moment, may have their d level partly filled. Uniform strains that split it led to no clearly lower state, but no run started from a Jahn–Teller distortion that alternates from ion to ion. So r²SCAN could have missed a gap that needs such a distortion, or an order of the orbitals or charges."]}, "run_times": {"this_calculation": ["r²SCAN single point with force-theorem magnetic anisotropy, stopped by an error (10 atoms, 7×7×7 k-mesh, spin-polarised): 13 s on 16 vCPUs (AMD EPYC)."]}}